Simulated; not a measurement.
{"film": "amorphous Sc₂O₃", "guest": "Mg", "charge": "+2", "method": "Plane-wave PAW DFT in our DFT code, at Γ, in fixed periodic cells with one added atom of the guest. Many starts were proposed by a learned potential, and r²SCAN found every structure here, with a cutoff of 330 eV, coarse grids and a held total spin. Energies are single points at those structures, with a free spin and the program's search for lower electronic states, in r²SCAN, r²SCAN+rVV10 and PBEsol at 570 eV, and in HSE06 and DD-PBE0 at 510 eV. (The cutoffs are smooth, and the program's warnings quote their upper ends, 10% higher.) Another method may prefer another site, spin or path than r²SCAN's. DD-PBE0 is PBE0 with 1/ε∞ of exact exchange, here 0.23. A full shell with a wide gap was tested for a magnetic state only in r²SCAN. There is no spin–orbit coupling, and no thermal or zero-point term. A cell's highest filled and lowest empty Kohn–Sham levels are given where they lie at the guest, shifted for its images, which can put them outside the gap.", "cells": "The film is modelled by 6 periodic cells, with no surface, which were chosen from 11 for a low energy and a wide gap. First the learned potential PET-MAD-S 1.6 quenched them from the melt at a median rate of about 300 K/ps, with springs to keep hot anions from pairing. r²SCAN, in an earlier build of our DFT code, then aged each by keeping whichever of over 100 local disturbances lowered it, and r²SCAN+rVV10 relaxed it to zero stress. This record uses 2 of them.", "check_against_measurements": "This film and charge haven't been checked. In the method's main check, which it missed, singly charged ions' barriers in SiO₂ and As₂Se₃ were about a quarter too low. Six looser comparisons were from 56% too low to 31% too high, and four disputed or doubtful measurements were missed by factors of 2 to 9.", "known_errors": "Cells' barriers scatter by a median 21% of their mean. A missed chain leaves a barrier too high, and a missed site too low. Searched twice as hard from another seed, 11 barriers under 2.8 eV moved by a mean of 7% (37% at worst). Higher ones are usually too high: 11 moved by a mean of 12% (39% at worst), mostly downwards. The RPA, at r²SCAN's structures, differed from 113 full shells' barriers by a mean of 4%, and VASP's r²SCAN from 14 barriers by 1%. In cells four times as large, 9 barriers at charge +1 moved by a mean of 1.4%, and 3 other saddles weren't found again. Real films have rarer and deeper traps, and other defects, than a few small cells do.", "film_alone": {"atoms_in_a_cell": {"O": 63, "Sc": 42}, "density_g_per_cm3": 3.88, "r²SCAN_permittivity_at_Γ_as_a_median_of_three_cells": {"static": 20.17, "optical": 4.29}, "gap_at_Γ_eV": {"r²SCAN": 4.35, "r²SCAN+rVV10": 4.34, "PBEsol": 3.83, "HSE06": 5.58, "DD-PBE0": 6.14}}, "definitions": "A cell's barrier is the highest top on the lowest chain of hops found that takes the guest from its lowest site to a site at least 10 Å away, and counts from the lowest site. The search, in r²SCAN, pulled the guest from the low sites in many directions, ran elastic bands between some of them, converged the saddles that mattered, and relaxed to both sides of each. The other methods were run only at the first site and r²SCAN's one or two highest tops, so they can miss their own highest. It's that atom's own barrier, with no field and no other defect. The charge is the whole cell's, and the barrier has no correction for its images. The film's strain energy is that of its atoms as they stand, with the guest taken away, over the untouched film. Its lasting change compares the last site with the first, each emptied and relaxed. Two of the film's atoms count as bonded up to 0.33 Å over their covalent radii's sum, unless both are Si, Ge, B or P and they share two or more N, O or C neighbours. A bond is listed as broken or made only if their distance also changes by over 0.5 Å, and a metal's contacts with metals, Si or Ge aren't listed.", "this_charge's_mean_energy_over_the_stablest_at_mid-gap_eV": {"r²SCAN": 0.0, "HSE06": 0.0}, "mean_barrier_eV": {"r²SCAN": 2.85, "r²SCAN+rVV10": 2.85, "PBEsol": 2.64, "HSE06": 2.85, "DD-PBE0": 2.85}, "methods_spread_percent_of_r²SCAN's": 7, "methods_agree_on_the_cells'_order": true, "rates": {"about": "log₁₀ of the rate a second of such a move, from each method's mean barrier, with an assumed prefactor of 10¹³ a second, no field, and the film and the charge unchanged. An error of 0.2 eV is 1.5 powers of ten at 400 °C.", "100 °C": {"r²SCAN": -25.5, "r²SCAN+rVV10": -25.5, "PBEsol": -22.7, "HSE06": -25.5, "DD-PBE0": -25.5, "r²SCAN's_slowest_and_fastest_cells": [-32.1, -18.8]}, "400 °C": {"r²SCAN": -8.3, "r²SCAN+rVV10": -8.3, "PBEsol": -6.8, "HSE06": -8.3, "DD-PBE0": -8.3, "r²SCAN's_slowest_and_fastest_cells": [-12.0, -4.6]}}, "by_cell": {"cell 1": {"search": "8 paths that a learned potential proposed, 518 pulls and 17 bands met 126 sites and 49 converged saddles, in 14,618 force calls, of which the last 5,241 gained little or nothing.", "barrier_eV": {"r²SCAN": 3.34, "r²SCAN+rVV10": 3.37, "PBEsol": 3.03, "HSE06": 3.26, "DD-PBE0": 3.27}, "r²SCAN": {"lowest_site": {"film's_bonds_changed": {"broken": {"Sc–O": 16}, "made": {"Sc–O": 14}}, "neighbours_Å": "O 1.98, O 1.99, O 2.03, O 2.06, O 2.32, O 2.38", "guest's_Bader_charge_e": 1.75, "cell's_moment_μB": 0, "film's_strain_energy_eV": 3.17, "atoms_within_3.6_Å_of_the_guest_xyz": "O 1.46 0.81 -1.07; O -1.02 -0.65 -1.58; O 0.87 -1.60 0.89; O -1.64 -0.49 1.14; O 0.83 1.18 1.81; O -1.19 2.03 -0.37; Sc -0.93 -2.55 1.24; Sc 2.58 1.48 0.56; Sc -0.78 0.28 2.93; Sc 0.47 2.64 -1.52; Sc -2.02 0.97 -2.18; Sc -0.23 2.98 1.32; Sc -2.96 -1.44 -0.39; Sc 2.58 -0.40 -2.32"}, "highest_top": {"distance_from_the_lowest_site_Å": 8.6, "film's_bonds_changed_since_then": {"broken": {"Sc–O": 14}, "made": {"Sc–O": 13}}, "neighbours_Å": "O 1.92, O 1.96, O 1.97, O 2.02, O 2.61", "guest's_Bader_charge_e": 1.72, "cell's_moment_μB": 0, "film's_strain_energy_eV": 3.71, "atoms_within_3.6_Å_of_the_guest_xyz": "O -0.81 1.50 -0.90; O 1.32 1.20 0.81; O -1.60 -1.06 0.42; O 1.31 -1.54 -0.15; Sc 2.48 0.34 -0.58; O -1.50 1.51 1.51; O 1.43 0.08 -2.26; Sc -0.10 -2.52 0.92; Sc -2.61 0.80 -0.14; O -0.86 -0.96 -2.42; Sc -0.13 2.90 0.55; O 0.31 -1.41 2.60; Sc -0.52 1.04 -2.78; Sc -0.81 0.32 2.92; Sc 0.92 -2.13 -2.23; O -0.84 -3.24 -0.83; Sc -2.33 -2.12 -1.47"}, "hops": [{"top_eV": 2.63, "top_is": "the highest point of a pull or a band, as no saddle converged", "neighbours_at_the_top_Å": "O 1.86, O 1.98, O 2.02, O 2.05, O 2.24, O 2.67", "next_site_eV": 0.8, "neighbours_there_Å": "O 1.90, O 1.94, O 1.97, O 1.99, Sc 3.26", "guest_moves_Å": 0.7, "film's_largest_move_Å": 1.6, "lesser_sites_passed": 1}, {"top_eV": 2.84, "neighbours_at_the_top_Å": "O 1.88, O 1.97, O 2.00, O 2.10, O 2.35, Sc 2.60", "next_site_eV": 2.3, "neighbours_there_Å": "O 1.91, O 2.00, O 2.05, O 2.11, O 2.14", "guest_moves_Å": 2.8, "film's_largest_move_Å": 1.6, "lesser_sites_passed": 6}, {"top_eV": 2.78, "neighbours_at_the_top_Å": "O 1.90, O 1.91, O 1.93, O 2.28, O 2.44", "next_site_eV": 1.58, "neighbours_there_Å": "O 1.97, O 1.98, O 2.00, O 2.06, O 2.10, O 2.28, Sc 2.59", "guest_moves_Å": 2.9, "film's_largest_move_Å": 2.1, "lesser_sites_passed": 2}, {"top_eV": 2.94, "neighbours_at_the_top_Å": "O 1.82, O 1.91, O 2.04, O 2.30, O 2.34", "next_site_eV": 1.73, "neighbours_there_Å": "O 1.94, O 1.96, O 2.06, O 2.07, O 2.33", "guest_moves_Å": 3.5, "film's_largest_move_Å": 2.1, "lesser_sites_passed": 2}, {"top_eV": 3.34, "neighbours_at_the_top_Å": "O 1.92, O 1.96, O 1.97, O 2.02, O 2.61", "next_site_eV": 1.41, "neighbours_there_Å": "O 1.95, O 1.99, O 2.02, O 2.08, O 2.38, O 2.46", "guest_moves_Å": 3.3, "film's_largest_move_Å": 2.6, "lesser_sites_passed": 2}, {"top_eV": 3.12, "top_is": "the highest point of a pull or a band, as no saddle converged", "neighbours_at_the_top_Å": "O 1.88, O 1.90, O 1.97, O 2.00, Sc 2.39, O 2.61", "next_site_eV": 0.96, "neighbours_there_Å": "O 1.97, O 1.98, O 2.05, O 2.09, O 2.29, O 2.39", "guest_moves_Å": 0.1, "film's_largest_move_Å": 0.9}], "film's_bonds_changed_at_the_end": {"broken": {"Sc–O": 24}, "made": {"Sc–O": 20}}, "lasting_change_in_the_film_eV": 1.18}}, "cell 2": {"search": "14 paths that a learned potential proposed, 203 pulls and 10 bands met 125 sites and 56 converged saddles, in 8,931 force calls, of which the last 3,585 gained little or nothing.", "barrier_eV": {"r²SCAN": 2.36, "r²SCAN+rVV10": 2.34, "PBEsol": 2.25, "HSE06": 2.44, "DD-PBE0": 2.42}, "r²SCAN": {"lowest_site": {"film's_bonds_changed": {"broken": {"Sc–O": 8}, "made": {"Sc–O": 6}}, "neighbours_Å": "O 1.99, O 2.03, O 2.04, O 2.05, O 2.10", "guest's_Bader_charge_e": 1.75, "cell's_moment_μB": 0, "film's_strain_energy_eV": 3.38, "atoms_within_3.6_Å_of_the_guest_xyz": "O 0.45 0.60 1.84; O -1.66 0.77 -0.89; O 1.02 1.67 -0.60; O -0.93 -1.83 -0.04; O 1.61 -0.77 -1.10; Sc 2.02 1.83 1.11; Sc 0.39 -2.41 -1.68; Sc -0.58 2.41 -1.69; Sc -2.68 -1.13 -0.89; Sc 2.11 1.05 -2.30; Sc 0.64 -0.82 3.17; O -1.41 -1.48 -2.73"}, "highest_top": {"distance_from_the_lowest_site_Å": 8.6, "film's_bonds_changed_since_then": {"broken": {"Sc–O": 7}, "made": {"Sc–O": 10}}, "neighbours_Å": "O 1.90, O 1.91, O 1.94, O 2.38", "guest's_Bader_charge_e": 1.73, "cell's_moment_μB": 0, "film's_strain_energy_eV": 3.64, "atoms_within_3.6_Å_of_the_guest_xyz": "O -0.06 -1.76 0.70; O 1.29 1.35 -0.39; O -1.47 1.22 0.32; O 0.20 -1.02 -2.15; Sc 1.98 0.00 -1.76; Sc 0.08 2.78 0.55; Sc -0.81 -2.72 -0.98; O 2.64 -1.40 -0.26; Sc -2.98 0.06 -0.40; Sc -1.23 -1.48 2.37; O 0.13 -0.32 3.25; O -2.44 -1.57 -1.60; O -2.84 -1.34 1.09; O -1.05 1.46 -2.98; Sc 1.65 -2.97 0.90"}, "hops": [{"top_eV": 2.06, "neighbours_at_the_top_Å": "O 2.05, O 2.05, O 2.07, O 2.21, O 2.51, Sc 2.67", "next_site_eV": 0.94, "neighbours_there_Å": "O 1.89, O 1.91, O 2.08, O 2.10, O 2.21", "guest_moves_Å": 3.7, "film's_largest_move_Å": 1.7, "lesser_sites_passed": 5}, {"top_eV": 1.72, "neighbours_at_the_top_Å": "O 1.82, O 1.83, O 1.97, O 2.66", "next_site_eV": 0.9, "neighbours_there_Å": "O 1.92, O 2.00, O 2.04, O 2.13", "guest_moves_Å": 3.2, "film's_largest_move_Å": 1.0, "lesser_sites_passed": 1}, {"top_eV": 1.66, "neighbours_at_the_top_Å": "O 1.92, O 2.05, O 2.10, O 2.16, O 2.17, Sc 2.59, O 2.65", "next_site_eV": 0.08, "neighbours_there_Å": "O 1.91, O 1.93, O 1.94, O 1.96", "guest_moves_Å": 0.6, "film's_largest_move_Å": 1.5, "lesser_sites_passed": 7}, {"top_eV": 0.86, "neighbours_at_the_top_Å": "O 1.90, O 1.95, O 1.96, O 1.97", "next_site_eV": 0.29, "neighbours_there_Å": "O 1.95, O 1.95, O 2.00, O 2.13", "guest_moves_Å": 0.7, "film's_largest_move_Å": 1.5, "lesser_sites_passed": 4}, {"top_eV": 1.21, "neighbours_at_the_top_Å": "O 1.96, O 1.98, O 1.99, O 2.04", "next_site_eV": 0.25, "neighbours_there_Å": "O 1.95, O 2.05, O 2.06, O 2.09, O 2.23", "guest_moves_Å": 1.3, "film's_largest_move_Å": 1.7, "lesser_sites_passed": 1}, {"top_eV": 2.36, "neighbours_at_the_top_Å": "O 1.90, O 1.91, O 1.94, O 2.38", "next_site_eV": 1.05, "neighbours_there_Å": "O 1.84, O 1.91, O 2.01, O 2.07", "guest_moves_Å": 3.3, "film's_largest_move_Å": 1.9, "lesser_sites_passed": 1}], "film's_bonds_changed_at_the_end": {"broken": {"Sc–O": 6}, "made": {"Sc–O": 9}}, "lasting_change_in_the_film_eV": -1.23}}}, "doubts": ["Some of these results are doubtful; see the notes after them."], "notes_on_the_results": {"doubts": ["In cell 1 the guest leaves the film damaged, so a lower way probably exists, which may be a collective one."]}, "run_times": ["further relaxations at one charge, in r²SCAN at the searches' cutoff, in our DFT code, 2 runs (106 atoms): 64 to 66 s each on one H100.", "a stretch of the search for hops, in r²SCAN at the searches' cutoff, in our DFT code, 4 runs (106 atoms): 307 to 1,074 s each on one H100.", "searches for saddles and their ends with a learned potential, and not DFT, 4 runs (106 atoms): 426 to 662 s each on one shared H100.", "saddles from proposed paths, in r²SCAN at the searches' cutoff, in our DFT code, 2 runs (106 atoms): 99 to 224 s each on one H100.", "bands that could complete a lower chain, in r²SCAN at the searches' cutoff, in our DFT code (106 atoms): 36 s on one H100.", "single points in r²SCAN, with the search for lower states, in our DFT code, 8 runs (105 to 106 atoms): 164 to 632 s each on 8 vCPUs (AMD EPYC 9755).", "single points in r²SCAN, then r²SCAN+rVV10, then PBEsol, with the search for lower states, in our DFT code, 4 runs (106 atoms): 159 to 201 s each on 8 vCPUs (AMD EPYC 9755).", "single points in HSE06, then DD-PBE0, with the search for lower states, in our DFT code, 4 runs (106 atoms): 17 to 24 s each on one H100.", "relaxations of the film with the guest taken out, in r²SCAN at the searches' cutoff, in our DFT code, 2 runs (105 atoms): 171 to 289 s each on 4 vCPUs (AMD EPYC 9755)."]}